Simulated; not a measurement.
{"formula": "Pt3GaO8", "space_group": "R-3m", "property": "relaxed structure and formation energy", "method": {"name": "r²SCAN+rVV10", "program": "our DFT code", "known_error": "On layered crystals in our tests, it missed measured formation enthalpies by 0.08 eV per atom and volumes by 1.9% on average. Its competing phases and elements may have used any of our builds. Put on one zero, their energies agreed within 0.13 meV per atom in nine of ten, but about one magnetic run in fifty ended in another state."}, "notes": ["The values with spin–orbit coupling rest on a further run, with no atom moved and the spins started along c. All the others leave it out. In our tests on six compounds, our DFT code and VASP differed by 0.01 eV per atom on average in the coupling's effect on the formation energy.", "The hull is built from a list of measured and predicted phases of these elements, in the same method. Most of those were relaxed by a learned potential and then loosely by DFT, which in a few left the potential's cell as it was.", "In our tests the cohesive energies of 22 transition metals missed by 0.4 eV per atom on average, and a compound carries its elements' errors in proportion.", "The states at the Fermi level are averaged over about 0.1 eV.", "A label such as O1 counts that element's sites, in the structure's order.", "The formation energy is relative to fcc Pt, α-Ga and O₂ molecules.", "Our list of phases has no other structure of this formula, so none was compared.", "Without a U, r²SCAN+rVV10 can turn an insulating oxide or halide with moments into a metal.", "r²SCAN+rVV10 can give a metal moments that are too large, or that the real one lacks, and can choose the wrong order."], "caution": "Some of these results are doubtful; see the notes after them.", "structure": {"cell": {"a": 6.154, "c": 12.693}, "sites": [["Pt", "9d", 0.5, 0, 0.5], ["Ga", "3b", 0, 0, 0.5], ["O", "6c", 0, 0, 0.2421], ["O", "18h", 0.166, 0.834, 0.0934]], "relaxed_in": "r²SCAN+rVV10", "before_relaxation": {"source": "a calculated one from the Alexandria database", "space_group": "C2/m", "cell": {"a": 10.308, "b": 6.251, "c": 6.129, "beta": 123.47}, "sites": [["Pt", "2a", 0, 0, 0], ["Pt", "4f", 0.25, 0.25, 0.5], ["Ga", "2b", 0, 0.5, 0], ["O", "4i", 0.2353, 0, 0.2712], ["O", "4i", 0.2654, 0, 0.7251], ["O", "8j", 0.0171, 0.2483, 0.2284]]}}, "values": {"formation_energy_eV_per_atom": -0.82, "energy_above_hull_meV_per_atom": 134, "cohesive_energy_eV_per_atom": 4.5, "band_gap_eV": 0.0, "states_at_fermi_level_per_eV_per_atom": 0.51, "unenhanced_sommerfeld_coefficient_mJ_per_K2_per_mol_of_atoms": 1.19, "density_g_per_cm3": 9.37, "volume_Å3_per_atom": 11.56, "magnetic_order": "ferromagnetic", "kind_of_order_is_decided_in_this_method": false, "net_moment_μB_per_formula_unit": 1.0, "formation_energy_with_spin_orbit_eV_per_atom": -0.845, "band_gap_with_spin_orbit_eV": 0.0, "states_at_fermi_level_with_spin_orbit_per_eV_per_atom": 0.57, "dimensions_of_bonding": 2, "is_polar": false, "nearest_neighbours_Å": {"Pt–O": 2.0, "Ga–O": 2.01}, "neighbours": {"Pt": "6 O (4 at 2.00 and 2 at 2.02 Å) [PtO₆ octahedron, angles 80 to 100°]", "Ga": "6 O at 2.01 Å [GaO₆ octahedron, angles 80 to 100°]", "O1": "3 Pt at 2.02 Å", "O2": "2 Pt at 2.00 Å and 1 Ga at 2.01 Å"}, "shortest_distances_of_other_pairs_Å": {"Pt–Pt": 3.08, "Pt–Ga": 3.08}, "lowest_mixture_of_other_formulas": [{"formula": "PtO2", "space_group": "Pnnm", "share_of_atoms": 0.75, "formation_energy_eV_per_atom": -0.671, "structure_is_from": "the Materials Project"}, {"formula": "Ga2O3", "space_group": "C2/m", "share_of_atoms": 0.208, "formation_energy_eV_per_atom": -2.147, "structure_is_from": "the Materials Project"}, {"formula": "O2", "space_group": "C2/m", "share_of_atoms": 0.042, "formation_energy_eV_per_atom": -0.068, "structure_is_from": "the Materials Project"}], "energy_above_that_mixture_meV_per_atom": 134}, "notes_on_the_results": {"notes": ["DFT reaches this structure both by itself and after a learned potential has taken the relaxation's first steps. No distortion of lower symmetry was looked for, except any that an order of spins or orbitals brings, so the crystal may be unstable against one.", "A rougher run with slight opposed spins ended close enough in energy to parallel spins that those may not be the lowest, so the kind of order isn't decided.", "The crystal's relaxation began in space group C2/m with 12 atoms in the primitive cell, and ended within 0.03 Å of the higher symmetry of space group R-3m.", "Through its 6 O, Pt shares edges with 4 Pt and 2 Ga. Through its 6 O, Ga shares edges with 6 Pt.", "The strongest bonds, judged by their lengths, form layers, and the shortest contact between those is O–O at 2.94 Å.", "Its Fermi level lies about 0.2 eV below a gap of about 2.0 eV, with 1 hole between them for every 12 atoms."]}, "run_times": {"relaxation_and_ground_state": ["The learned potential PET-MAD, first guess at the structure, which DFT may not use (12 atoms): 13 s on 4 vCPUs (AMD EPYC).", "Our DFT code, r²SCAN+rVV10 single point, 3 runs (12 atoms): from 11 s (192 k-points, light settings) to 16 s (60 k-points, spin-polarised) on 4 vCPUs (AMD EPYC), summing to 41 s.", "Our DFT code, r²SCAN+rVV10 single point, 8 runs (spin-polarised, light settings): from 6 s (12 atoms, 192 k-points) to 30 s (24 atoms, 96 k-points) on 16 vCPUs (AMD EPYC), summing to 1.8 min.", "Our DFT code, r²SCAN+rVV10 relaxation, 6 runs (12 atoms): from 8 s (5×5×5 k-mesh, spin-polarised, 2 steps) to 31 s (648 k-points, spin-polarised, 2 steps) on 16 vCPUs (AMD EPYC), summing to 1.9 min.", "Our DFT code, r²SCAN+rVV10 single point with band energies, 3 runs (12 atoms, 648 k-points, spin-polarised): from 17 s (bands at 30 k-points) to 36 s (bands at 466 k-points) on 16 vCPUs, summing to 86 s.", "Our DFT code, r²SCAN+rVV10 single point with density of states (12 atoms, 150 k-points, 1,200-point k-mesh for the density of states, spin-polarised): 18 s on 16 vCPUs (AMD EPYC).", "Our DFT code, r²SCAN+rVV10+SOC single point with density of states (12 atoms, 150 k-points, 1,200-point k-mesh for the density of states): 3.0 min on 16 vCPUs (AMD EPYC).", "Together these used 2.3 vCPU-hours."]}}